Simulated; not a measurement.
{"formula": "Ba2GaSbS5", "space_group": "Pnma", "property": "Bader charges", "method": {"name": "r²SCAN+rVV10, with Bader's analysis of the density", "program": "our DFT code", "known_error": "In our tests on over 100 crystals, our DFT code's and VASP's mean charges of an element differed by 0.01 e in the median, and by about 0.3 e at most, in perchlorates, where our DFT code's match a calculation with all the electrons."}, "notes": ["Sites are numbered by element in the order of the structure's list, and are given only where an element's atoms differ by 0.05 e or more.", "A Bader charge is not an oxidation state: in a salt it's usually smaller, and in an alloy it also counts how the atoms share the space.", "Our own script averages the atoms' charges, and gives any maximum of the density on a bond between two like atoms of a non-metal or metalloid to those atoms.", "The values leave out spin–orbit coupling.", "The remaining notes are on the crystal's structure and ground state.", "The gap in r²SCAN+rVV10 is typically 20 to 30% too narrow, by our tests."], "values": {"mean_charges_e": {"Ba": 1.52, "Ga": 1.23, "Sb": 1.28, "S": -1.11}, "charges_of_unlike_sites_e": {"S1": -1.17, "S2": -1.21, "S3": -1.13, "S4": -1.02}, "mean_basin_volumes_Å3": {"Ba": 26.8, "Ga": 11.8, "Sb": 22.7, "S": 30.6}}, "structure": {"cell": {"a": 12.157, "b": 8.868, "c": 8.952}, "sites": [["Ba", "8d", 0.177, 0.0069, 0.1202], ["Ga", "4c", 0.4055, 0.25, 0.3286], ["Sb", "4c", 0.4772, 0.25, 0.9734], ["S", "4c", 0.008, 0.25, 0.967], ["S", "4c", 0.2254, 0.25, 0.3826], ["S", "4c", 0.2888, 0.25, 0.8808], ["S", "8d", 0.0543, 0.5509, 0.6727]], "relaxed_in": "r²SCAN+rVV10", "starting_structure": "a calculated one from the Materials Project"}, "ground_state": {"method": "r²SCAN+rVV10", "program": "our DFT code", "energy_above_hull_meV_per_atom": 0, "magnetic_order": "none"}, "run_times": {"this_property": ["Our DFT code, r²SCAN+rVV10 single point with Bader charges (36 atoms, 36 k-points): 30 s on 16 vCPUs (AMD EPYC)."]}}